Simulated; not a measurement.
{"formula": "Fe0.25Co0.75Sn2", "space_group": "I4/mcm", "property": "random alloy", "of": {"alloy": "Fe1-xCoxSn2", "x": 0.75}, "method": {"name": "r²SCAN on a special quasirandom cell of 48 atoms, at 0 K and without the entropy of mixing", "program": "Our DFT code, and icet 4.0 for the arrangement", "known_error": "We have no test on such alloys, and in our tests on eight alloys of two metals, the mixing energy missed the measured or fitted one by 17 meV per atom on average, and by 48 in Cu–Au."}, "notes": ["In our tests on metals, r²SCAN made strong magnets' moments 14% too large on average, and gave moments to many that have no magnetic order, which can also shift a mixing energy.", "The cell holds only 4 Fe atoms, so it is a rough stand-in for a random alloy.", "The distances are means over each shared site's 10 nearest atoms.", "r²SCAN puts the magnetic metals Cr, Fe and Co too low in energy beside many of their compounds, so one that has been made can seem unstable, most of all where that element is among its competing phases. In our tests, the formation energies of CoSb, Co₂P, Zr₂Co, HfCo₂, FeGe, FeSi and Cr₃Si lay about 0.1 to 0.2 eV per atom above measured ones, but those of Pt's alloys with Cr or Fe (CrPt₃, FePt, FePt₃ and Fe₃Pt) lay about as far below. r²SCAN puts grey tin, the reference for Sn, about 0.1 eV per atom too far below white tin, the metal (against the real difference in Mehl et al., arXiv:2010.07168). So a metal's formation energy can be about 0.1 eV too high for each Sn atom, as our fit to measured intermetallics also finds, with a wide scatter. That changes its energy above the hull only where elemental Sn is a competing phase."], "values": {"mixing_energy_meV_per_atom": 5.2, "interaction_parameter_eV_per_shared_site": 0.084, "formation_energy_eV_per_atom": 0.121, "net_spin_moment_μB_per_atom": null, "mean_sizes_of_spin_moments_in_atomic_spheres_μB": {"Co": 0.66, "Fe": 2.52}, "density_g_per_cm3": 8.84, "volume_Å3_per_atom": 18.51, "volume_above_vegards_law_percent": 0.5, "mean_nearest_neighbour_distances_Å": {"Fe–Fe": 2.51, "Fe–Co": 2.61, "Fe–Sn": 2.79, "Co–Co": 2.78, "Co–Sn": 2.74}}, "structure": {"cell": {"a": 6.41, "c": 5.406}, "sites": [[{"Fe": 0.25, "Co": 0.75}, "4a", 0, 0, 0.25], ["Sn", "8h", 0.1652, 0.6652, 0]], "relaxed_in": "r²SCAN", "starting_structure": "one between the relaxed FeSn2 and CoSn2, both begun in the structure of FeSn2, which is a measured one from the Crystallography Open Database"}, "ground_state": {"method": "r²SCAN", "program": "our DFT code", "energy_above_hull_meV_per_atom": 157}, "repeats": [{"of": "a random alloy's supercell", "report": ["Where the record gives no value, any figure that this repeat has for it isn't a value either.", "VASP and our DFT code each calculated the alloy's cell and its end members' again in r²SCAN, with the atoms held. The cell had fewer k-points than for its values, whose error the two codes share.", "VASP's mixing energy is 0.4 meV per atom lower, and its forces on the cell differ by up to 0.01 eV/Å.", "The cell's net moment is 2.8 μB in VASP, and 2.7 in our DFT code."], "run_times": {"this_calculation": ["Our DFT code, r²SCAN single point, 2 runs (spin-polarised): 6 s (12 atoms, 384 k-points) and 13 min (48 atoms, 4×4×4 k-mesh) on 16 vCPUs."]}}], "notes_on_the_results": {"notes": ["Among measured and predicted phases the hull is of Sn, Fe3Co4 (I4/mmm) and Co, and lies 152 meV per atom below the end members in this structure, from which the mixing energy is taken.", "The mixing energy takes the end members on the cell's own k-points, and would be 5.4 meV per atom with them on their usual meshes. In our tests on small cells of metals, the k-points left errors of up to 4 meV per atom in the mixing energy.", "The cell's spins were started in the antiferromagnetic order that was found for FeSn2. No other start was tried, so a lower state may exist, and a real alloy's spins may be disordered. The mixing energy is taken from each end member's own lowest state, which for CoSn2 is antiferromagnetic.", "The structure is the supercell's average, in FeSn2's symmetry, and the atoms lie up to 0.16 Å from its sites. A learned potential took the relaxation's first steps, and DFT finished it.", "The formation energy is relative to ferromagnetic fcc Co (lower in r²SCAN than its usual form), ferromagnetic bcc Fe and grey Sn.", "The cell's net moment of 0.05 μB per atom doesn't count as a value, since it may depend on this one arrangement, and on how its spins were started."]}, "run_times": {"this_property": ["Our DFT code, r²SCAN single point, 13 runs: from 6 s (6 atoms, 360 k-points, light settings) to 49 s (6 atoms, 768 k-points, spin-polarised) on 4 vCPUs, summing to 4.4 min.", "Our DFT code, r²SCAN single point, 2 runs (24 atoms, 128 k-points, spin-polarised, light settings): 12 to 18 s each on 16 vCPUs (AMD EPYC).", "Our DFT code, r²SCAN relaxation, 2 runs (spin-polarised, 5 steps): 45 s (12 atoms, 160 k-points) and 47 s (6 atoms, 7×7×7 k-mesh) on 4 vCPUs.", "Our DFT code, r²SCAN relaxation, 2 runs (spin-polarised, 5 steps): 17 s (12 atoms, 160 k-points) and 29 s (24 atoms, 96 k-points) on 16 vCPUs (Intel Xeon).", "Our DFT code, r²SCAN single point with band energies (12 atoms, 384 k-points, bands at 118 k-points, spin-polarised): 3 s on one H100 GPU.", "Our DFT code, r²SCAN single point with density of states (12 atoms, 108 k-points, 864-point k-mesh for the density of states, spin-polarised): 2.4 min on 4 vCPUs (AMD EPYC 7R43).", "Our DFT code, r²SCAN+SOC single point with density of states (12 atoms, 108 k-points, 864-point k-mesh for the density of states): 15 s on one H100 GPU.", "The learned potential PET-OMat, first guess at the structure, which DFT may not use (6 atoms): 9 s on 4 vCPUs (AMD EPYC).", "Our DFT code, r²SCAN single point, 8 runs: from 7 s (6 atoms, 8×8×8 k-mesh, light settings) to 29 s (12 atoms, 256 k-points, spin-polarised, light settings) on 4 vCPUs (Intel Xeon), summing to 2.1 min.", "Our DFT code, r²SCAN single point, 7 runs (spin-polarised): from 6 s (12 atoms, 384 k-points) to 12 min (48 atoms, 5×5×5 k-mesh) on 16 vCPUs, summing to 14 min.", "Our DFT code, r²SCAN relaxation, 2 runs (6 atoms, 7×7×7 k-mesh): 10 s (4 steps) and 12 s (5 steps) on 4 vCPUs (Intel Xeon).", "Our DFT code, r²SCAN relaxation, 3 runs: from 7 s (6 atoms, 768 k-points, 4 steps) to 18 min (48 atoms, 4×4×4 k-mesh, spin-polarised, 6 steps) on 16 vCPUs (Intel Xeon), summing to 18 min.", "Our DFT code, r²SCAN single point with band energies (12 atoms, 384 k-points, bands at 123 k-points, spin-polarised): 11 s on 16 vCPUs (AMD EPYC).", "The learned potential PET-OMat, relaxations of the shaken end members, with the choice of their supercell (48 atoms): 16 s on 4 vCPUs (AMD EPYC).", "icet and the learned potential PET-OMat, search for a special quasirandom structure, and its relaxation to start DFT from (48 atoms): 23 s on 4 vCPUs (AMD EPYC).", "Together these used 9.6 vCPU-hours and 19 s of an H100.", "Of these, the runs added for a random alloy's supercell (methods run: r²SCAN, a learned potential) used 9.4 vCPU-hours and 3 s of an H100.", "A calculation may also rest on runs that weren't added for it.", "Its runs, timed or not, include those on its pure end members."]}}